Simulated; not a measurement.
{"property": "capture of carriers at a defect's level", "host": "4H-SiC", "formula": "SiC", "space_group": "P6_3mc", "defect": "an interstitial N next to an interstitial N", "symbol": "N_i–N_i", "level": "(-1/-2)", "series": ["Capture at the levels of N_i–N_i in 4H-SiC", "Capture at the (-1/-2) level of N_i in 4H-SiC, alone and with a neighbouring defect"], "method": "Every value is calculated by DFT, and not measured, in our plane-wave PAW DFT code. Each is under its method's name: the screened hybrid HSE06; DD-r²SCAN, which is r²SCAN with a share of 1/ε∞ = 0.151 of unscreened exact exchange; the middle-range hybrid HISS; or plain r²SCAN, whose gap is too narrow. The cell has 160 sites, on r²SCAN's lattice, with a shifted 2×2×2 k-mesh and smooth cutoffs centred on 480 eV (HSE06 and HISS) and 510 eV (DD-r²SCAN and r²SCAN). Each charge's start came from a search of many sites, shapes and spins in r²SCAN and HSE06, on an earlier build. HSE06 relaxed those starts. To find two states that a downhill path joins, one charge's structure is then given the other charge and relaxed. Each method relaxed both states at those spins, and followed each along the line through the minima, with closed shells kept unpolarised. Lower electronic states were searched for at both minima's structures, and not at the other points. The points take a looser SCF tolerance than the default, which moved a test's energy by under 0.2 meV. Where the carrier leaves its orbital on the defect, the difference of the two curves is extended as a straight line. Levels have Kumagai and Oba's correction (Phys. Rev. B 89, 195205), and count from that method's own band edges. The ions beyond the cell are added, as a second vibration that a point charge displaces, to the relaxation energies, Huang–Rhys factors, light, barriers and cross-sections. Cross-sections follow Alkauskas, Yan and Van de Walle (Phys. Rev. B 90, 075202), on each method's anharmonic curves. All take HSE06's electron–phonon coupling with the bands within 26 meV of the edge, uncorrected for the cell's charge, and a point charge's Sommerfeld factor at HSE06's harmonic mean mass. That analysis is by our own code. There is no spin–orbit coupling, dispersion term, vibrational entropy or narrowing of the gap by vibrations.", "lab_check": {"result": "This kind missed most of the marks that were set before it was compared with measurements. Only its levels passed. The figures are HSE06's, mostly for Si, Ge and GaN, and no gate oxide or silicon nitride was checked.", "levels": "Passed in HSE06 and DD-r²SCAN, and missed in the other two. 55 of 57 were found, and missed by 0.13 eV on average (10% of the gap), and by up to 0.67. DD-r²SCAN's missed by 0.13, HISS's by 0.18 and r²SCAN's by 0.28. Differences within a host missed by 0.14 eV, which is 90% of their mean size, though those over 0.2 eV had the right sign in 93% of pairs. The only three in oxides (Ga₂O₃ and ZnO) were all about 0.4 eV too shallow (34 to 71% of their depth). HSE06's gaps of GaN and AlN are 8% too narrow, and the other hybrids' 5 to 16% too wide. Oxides' gaps may be further off.", "relaxation_energies": "Missed. 20 were too large by 0.17 eV on average (53% of the measured mean), as an offset and not a factor, and the other hybrids' were larger still. In GaN about 0.07 eV of that comes from how the measured ones are defined. Changes within a host were good to 28%, and those over 0.1 eV had the right sign in 96% of pairs. Ten phonon energies were 37% too low, largely as they leave out the ions beyond the cell.", "light": "Missed. All 16 energies were too low, by 0.45 eV on average (17%; DD-r²SCAN's missed by 12% and HISS's by 11%) and by up to 1.3 in ZnO, though changes over 0.2 eV within a host all had the right sign. Ten widths in GaN were within 11% on average, but their order was unreliable.", "cross_sections": "Missed badly. 30 of 44 got a value. The 16 that release under three times their relaxation energy were off by a median factor of 10, and by up to 10⁵. The other 14 were off by a median factor of about 6,000, and by up to 10¹⁰ or more, nearly all too low, as were all 7 at attractive centres.", "barriers": "Missed. The cross-sections' own had a value for only 11, which missed by 0.02 eV on average, or as much as their size. Of the 16 classical barriers on the curves, 8 were under 0.1 eV, and the rest were 0.12 to 2.3 eV. So a high barrier or a small cross-section here doesn't show that the real capture is slow."}, "known_error": "A random sample, of 69 levels of 25 defects, was repeated in HSE06 in a cell about twice as large, at one k-point. In gaps over 2 eV the levels moved by 0.3% of the gap on average, the relaxation energies by 1.5% of their mean and the barriers by 5% of theirs. In narrower gaps those were 1.3%, 7% and 27%, the last mostly in a few cases. Cross-sections typically moved under twofold, but at worst by over 10⁵ (in Ge). By the later, fuller set of those repeats, about one in nine distances between the minima, and one in seven Huang–Rhys factors, moved by 10% or more. Searching 26 crossings in all coordinates changed their barriers by about 20% of their mean, and lowered 5 by over 0.1 eV. In a small cell, VASP's HSE06 repeated 172 sums of the two relaxation energies to 0.3% of their mean in the wider gaps, and to 0.5% in the narrower. In one more it ended in another electronic state, and was 55% higher. A barrier that rests on an extended curve is rough. Searching 61 defects again, with three times the random moves, found a lower state at 7 of their 183 stable charges (4%).", "definitions": "Q is the mass-weighted distance along the straight line from the higher charge's minimum (x = 0) to the lower's (x = 1). A charge's relaxation energy is its energy at the other's structure above its own minimum. Its phonon energy is from the cell's curvature along Q about that minimum, and its Huang–Rhys factor counts the phonons in its relaxation. A barrier on the curves is the least classical energy at which the two states meet, with the carrier at its band's edge. Tunnelling or a crossing off the line can make a real activation energy far lower, and a repulsive centre's field adds to it. Marcus's is (released − λ)²/4λ, for the mean relaxation energy λ, where the two are within twofold. A capture is inverted if it releases more than the final charge's relaxation energy. Light's energies are vertical ones, between the level and that band's edge. They're given where they lie in the gap and both charges keep the carrier on the defect, and don't show that it glows. A width is at half height, for a Gaussian. It takes one vibration along the line for all those in the cell, and so is narrower than they would give wherever soft and stiff ones both take part. A cross-section is for direct capture by many phonons alone, into one final structure, and is the coefficient over √(3kT/m), with the density-of-states mass. It leaves out capture through excited or hydrogen-like states, other vibrations, Auger capture and light, so a real one can be far larger. The carrier is taken to be in its band, though many oxides trap holes by themselves. A host's atom between the sites, with an empty site beside it, has sometimes just swung aside by about 1 Å, with its bonds whole. A small v is a vacancy.", "notes_with_values_in_HSE06_unless_they_name_another_method": ["Some of these results are doubtful; see the notes after them."], "band_gap_eV": {"HSE06": 3.14, "DD-r²SCAN": 3.5, "HISS": 3.68, "r²SCAN": 2.61}, "level_above_valence_band_eV": {"HSE06": 2.18, "DD-r²SCAN": 2.32, "HISS": 2.4, "r²SCAN": 1.86}, "distance_between_the_minima_u½Å": {"HSE06": 1.02, "DD-r²SCAN": 1.04, "HISS": 1.17, "r²SCAN": 0.92}, "longest_move_of_an_atom_Å": {"HSE06": 0.09, "DD-r²SCAN": 0.1, "HISS": 0.11, "r²SCAN": 0.08}, "part_of_each_relaxation_energy_from_ions_beyond_the_cell_eV": 0.09, "states": [{"charge": -1, "net_spin_μB": 1, "structure_in_HSE06": "One N lies 0.72 Å from a 4-fold site of C, with 1 C at 1.40 Å and 2 Si at 1.68 to 1.77 Å. One N lies between the sites, with 1 C at 1.38 Å and 3 Si at 1.79 to 2.00 Å. Those two atoms are 2.17 Å apart. Of the host's other atoms, these have drawn apart: Si–C from 1.88 to 2.74 Å.", "relaxation_energy_eV": {"HSE06": 0.52, "DD-r²SCAN": 0.54, "HISS": 0.64, "r²SCAN": 0.45}, "phonon_energy_meV": {"HSE06": 58, "DD-r²SCAN": 58, "HISS": 57, "r²SCAN": 59}, "Huang_Rhys_factor": {"HSE06": 8.2, "DD-r²SCAN": 8.4, "HISS": 10.0, "r²SCAN": 6.9}}, {"charge": -2, "net_spin_μB": 0, "structure_in_HSE06": "One N lies 0.70 Å from a 4-fold site of C, with 1 C at 1.43 Å and 2 Si at 1.67 to 1.74 Å. One N lies between the sites, with 1 C at 1.43 Å and 3 Si at 1.81 to 1.85 Å. Those two atoms are 2.21 Å apart. Of the host's other atoms, these have drawn apart: Si–C from 1.88 to 2.74 Å.", "relaxation_energy_eV": {"HSE06": 0.59, "DD-r²SCAN": 0.61, "HISS": 0.74, "r²SCAN": 0.5}, "phonon_energy_meV": {"HSE06": 67, "DD-r²SCAN": 68, "HISS": 68, "r²SCAN": 67}, "Huang_Rhys_factor": {"HSE06": 8.1, "DD-r²SCAN": 8.4, "HISS": 10.0, "r²SCAN": 6.8}}], "electron_capture": {"reaction": "N_i–N_i(-1) + e⁻ → N_i–N_i(-2)", "centre": "repulsive", "energy_released_eV": {"HSE06": 0.97, "DD-r²SCAN": 1.18, "HISS": 1.28, "r²SCAN": 0.75}, "barrier_on_the_curves_eV": {"HSE06": 0.06, "r²SCAN": 0.03}, "Marcus's_barrier_eV": {"HSE06": 0.08, "DD-r²SCAN": 0.16, "HISS": 0.12, "r²SCAN": 0.04}, "emitted_light_eV": {"HSE06": 0.38, "DD-r²SCAN": 0.57, "HISS": 0.54, "r²SCAN": 0.25}, "absorbed_light_that_frees_the_carrier_eV": {"HSE06": 1.49, "DD-r²SCAN": 1.72, "HISS": 1.92, "r²SCAN": 1.2}, "direct_multiphonon_cross_section_at_300_K_cm²": {"HSE06": 2.4e-17, "DD-r²SCAN": 6.7e-18, "HISS": 1.3e-17, "r²SCAN": 3.8e-17}, "its_range_among_the_hybrids_in_decades": 0.6, "in_HSE06": {"coupling_eV_per_u½Å": 0.056, "coupling_taken_at": "N_i–N_i(-2)", "Sommerfeld_factor_at_300_K": 0.014, "coefficient_at_300_K_cm³_per_s": 4.8e-10, "cross_section_cm²": {"150 K": 6.1e-18, "450 K": 4.9e-17}, "its_activation_energy_near_300_K_eV": 0.05}}, "hole_capture": {"reaction": "N_i–N_i(-2) + h⁺ → N_i–N_i(-1)", "centre": "attractive", "energy_released_eV": {"HSE06": 2.18, "DD-r²SCAN": 2.32, "HISS": 2.4, "r²SCAN": 1.86}, "barrier_rests_on_an_extended_curve_in": "r²SCAN", "barrier_on_the_curves_eV": {"HSE06": "not found, as too few points count", "DD-r²SCAN": "not found, as too few points count", "HISS": "not found, as too few points count"}, "Marcus's_barrier_eV": {"HSE06": 1.19, "DD-r²SCAN": 1.34, "HISS": 1.06, "r²SCAN": 1.01}, "emitted_light_eV": {"HSE06": 1.65, "DD-r²SCAN": 1.79, "HISS": 1.76, "r²SCAN": 1.41}, "its_width_at_0_K_eV": {"HSE06": 0.43, "DD-r²SCAN": 0.44, "HISS": 0.46, "r²SCAN": 0.41}, "absorbed_light_that_frees_the_carrier_eV": {"HSE06": 2.76, "DD-r²SCAN": 2.93, "HISS": 3.14, "r²SCAN": 2.36}, "doubts_on_the_cross_section": "An attractive centre often captures much faster through its hydrogen-like states.", "direct_multiphonon_cross_section_at_300_K_cm²": {"r²SCAN": 5.1e-21}, "in_HSE06": {"coupling_eV_per_u½Å": 0.022, "coupling_taken_at": "N_i–N_i(-1)", "Sommerfeld_factor_at_300_K": 27.0}}, "agreement_between_methods": {"the_level_lies": {"in the gap's upper half": "HSE06, DD-r²SCAN, HISS and r²SCAN"}, "the_electron's_capture_is": {"inverted": "HSE06, DD-r²SCAN, HISS and r²SCAN"}, "the_hole's_capture_is": {"inverted": "HSE06, DD-r²SCAN, HISS and r²SCAN"}, "range_of_λ_among_the_hybrids_as_percent_of_its_mean": 23}, "atoms_in_HSE06": {"orbital_that_takes_the_carrier": "By Löwdin's projections at x = 0.5 and one k-point, which can make like atoms differ, it has 29% on N2 (mostly p), 10% on N1 (mostly p), 9% on C2 (mostly p), 8% on C1 (mostly p), 7% on C3 (mostly p) and 5% on Si5 (mostly p), and 5% on the half of the atoms that is furthest from the defect.", "bonds_and_near_distances_that_change_most_Å_from_-1_to_-2": ["Si4–N2 2.000 → 1.849", "Si3–N2 1.983 → 1.849", "C8–Si4 1.974 → 2.048", "Si3–C7 1.983 → 2.057", "C1–N2 1.376 → 1.432", "Si2–C6 1.891 → 1.925"], "columns": "atom | place at x = 0, in Å from the defect's middle | move to x = 1, in Å | moments at x = 0 and 1, in μB | Bader charges likewise", "nearest_atoms": ["N1 | -0.02 -1.02 0.36 | 0.01 0.04 -0.03 | 0.07 0.00 | -1.94 -1.97", "N2 | 0.02 1.02 -0.36 | -0.01 0.09 -0.02 | 0.31 0.00 | -1.69 -1.96", "C1 | 0.02 0.30 0.81 | -0.01 0.05 0.02 | 0.09 0.00 | -0.46 -0.70", "Si1 | 0.00 -2.39 1.32 | 0.00 0.04 -0.03 | 0.00 0.00 | 2.96 2.96", "Si2 | -0.01 -0.49 -1.32 | 0.01 0.05 0.00 | 0.02 0.00 | 2.96 2.98", "Si3 | 1.45 2.17 -1.09 | -0.05 -0.07 0.03 | 0.03 0.00 | 2.86 2.88", "Si4 | -1.44 2.17 -1.11 | 0.05 -0.07 0.04 | 0.03 0.00 | 2.86 2.88", "C2 | 1.63 0.41 -1.91 | 0.02 -0.03 -0.04 | 0.08 0.00 | -2.75 -2.84", "C3 | -1.62 0.41 -1.92 | -0.01 -0.02 -0.03 | 0.06 0.00 | -2.78 -2.84", "C4 | -1.62 2.41 0.80 | -0.02 0.01 0.03 | 0.02 0.00 | -2.83 -2.84", "C5 | 1.64 2.42 0.81 | 0.01 0.01 0.02 | 0.01 0.00 | -2.83 -2.83", "Si5 | -1.66 0.69 1.49 | 0.01 0.01 0.01 | 0.06 0.00 | 2.85 2.85", "C6 | 0.00 -2.29 -1.90 | 0.00 0.01 0.00 | 0.00 0.00 | -2.87 -2.86", "C7 | 3.06 3.13 -1.77 | 0.00 -0.01 0.00 | 0.01 0.00 | -2.83 -2.81", "C8 | -3.04 3.11 -1.78 | 0.01 -0.01 0.01 | 0.01 0.00 | -2.83 -2.82"]}, "curves_in_HSE06": {"columns": "x | Q in u½Å | the cell's energy in eV above its own minimum, of N_i–N_i(-1) | of N_i–N_i(-2). Brackets mark a point that the curve leaves out, as one charge's electrons are changing their state there or before it, and a dash one that wasn't obtained.", "points": ["-2.53 | -2.58 | 2.599 | (4.391)", "-1.85 | -1.89 | 1.398 | (3.141)", "-1.20 | -1.23 | 0.596 | 2.058", "-0.57 | -0.59 | 0.137 | 1.142", "0.00 | 0.00 | 0.000 | 0.496", "0.25 | 0.26 | 0.027 | 0.288", "0.50 | 0.51 | 0.107 | 0.132", "0.75 | 0.77 | 0.242 | 0.034", "1.00 | 1.02 | 0.433 | 0.000", "1.51 | 1.54 | 1.009 | 0.157", "1.99 | 2.03 | 1.794 | 0.623", "2.45 | 2.49 | (2.770) | 1.424", "2.90 | 2.96 | – | 2.627"]}, "host_crystal": {"primitive_cell_Å": ["3.0779 0.0000 0.0000", "-1.5390 2.6655 0.0000", "0.0000 0.0000 10.0772"], "supercell_matrix": [[0, 4, 0], [2, -1, -1], [-5, -2, 0]], "nearest_image_Å": 12.3, "means_over_directions_in_r²SCAN": {"optical_permittivity": 6.64, "static_permittivity": 10.0, "mean_longitudinal_optical_phonon_meV": 121}, "masses_of_one_band_and_valley_in_HSE06": {"electron": {"density_of_states": 0.35, "harmonic_mean": 0.34}, "hole": {"density_of_states": 1.6, "harmonic_mean": 0.68}}}, "notes_on_the_results": {"notes_with_values_in_HSE06_unless_they_name_another_method": ["N_i–N_i(-1) is never the lowest charge (a negative U), by at least 0.61 eV: 0 and -2 are equal at 2.79 eV from the valence band's edge.", "In HISS the carrier moves to other atoms on the way to the valence band, and the curves follow it. Its first orbital might give a lower barrier."]}, "run_times": ["HSE06 relaxation and search for lower electronic states in our DFT code, 3 runs (162 atoms): 31 to 37 s each on one H100.", "HSE06 in our DFT code: both charges' relaxations, the points of both curves, and the searches for lower electronic states (162 atoms): 237 s on one H100.", "HSE06 relaxation of the perfect supercell, and band edges in the primitive cell, in our DFT code (160 atoms): 14 s on one H200.", "HSE06 electron–phonon couplings with the band edges in our DFT code (162 atoms): 134 s on one H100.", "DD-r²SCAN in our DFT code: both charges' relaxations, the points of both curves, and the searches for lower electronic states (162 atoms): 307 s on one H100.", "DD-r²SCAN relaxation of the perfect supercell, and band edges in the primitive cell, in our DFT code (160 atoms): 15 s on one H200.", "HISS in our DFT code: both charges' relaxations, the points of both curves, and the searches for lower electronic states (162 atoms): 326 s on one H100.", "HISS relaxation of the perfect supercell, and band edges in the primitive cell, in our DFT code (160 atoms): 38 s on one H200.", "r²SCAN in our DFT code: both charges' relaxations, the points of both curves, and the searches for lower electronic states (162 atoms): 1,511 s on 32 vCPUs (AMD EPYC 9755).", "r²SCAN relaxation of the perfect supercell, and band edges in the primitive cell, in our DFT code (160 atoms): 17 s on 32 vCPUs (AMD EPYC)."]}